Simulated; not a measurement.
{"formula": "BaSrTi2O6", "space_group": "P4/mmm", "property": "dielectric response", "method": {"name": "r²SCAN perturbation theory, at 0 K", "program": "our DFT code", "known_error": "In our tests against measurements, in r²SCAN, electronic permittivities over 5, in transition metals' compounds, were typically 16% too high (12 crystals)."}, "notes": ["The indices and the reflectance, at normal incidence, hold well below the gap and above the vibrations, and the polarisability is by Clausius and Mossotti's relation. A single permittivity is a mean over directions, and the single index and the reflectance follow from the mean electronic permittivity. The principal indices are listed lowest first, and the birefringence is their spread.", "Tensors have x along a and y in the plane of a and b, and a Born tensor is that of the atom at its site's listed position, with a row for each direction of the field. An element's sites are numbered in the structure's order.", "The listed frequencies are harmonic, at Γ and transverse, with each degenerate set given once, and a negative one is imaginary. Stability away from Γ wasn't calculated.", "The remaining notes are on the crystal's structure and ground state.", "The gap in r²SCAN is typically 20 to 30% too narrow, by our tests."], "values": {"static_permittivity": null, "electronic_permittivity": 5.84, "ionic_permittivity": null, "refractive_index": 2.42, "principal_refractive_indices": [2.417, 2.417, 2.419], "birefringence": 0.002, "reflectance_below_the_gap": 0.172, "electronic_polarisability_Å3_per_formula_unit": 18.2, "static_permittivity_tensor": null, "electronic_permittivity_tensor": [[5.84, 0, 0], [0, 5.84, 0], [0, 0, 5.85]], "born_charges_e": [{"site": "Ba", "mean": 2.74, "tensor": [[2.76, 0, 0], [0, 2.76, 0], [0, 0, 2.7]]}, {"site": "Sr", "mean": 2.52, "tensor": [[2.51, 0, 0], [0, 2.51, 0], [0, 0, 2.54]]}, {"site": "Ti", "mean": 7.17, "tensor": [[7.17, 0, 0], [0, 7.17, 0], [0, 0, 7.19]]}, {"site": "O1", "mean": -3.27, "tensor": [[-2.18, 0, 0], [0, -2.18, 0], [0, 0, -5.46]]}, {"site": "O2", "mean": -3.29, "tensor": [[-1.95, 0, 0], [0, -1.95, 0], [0, 0, -5.96]]}, {"site": "O3", "mean": -3.26, "tensor": [[-5.69, 0, 0], [0, -2.05, 0], [0, 0, -2.05]]}], "infrared_active_frequencies_cm-1": [-165, -163, 110, 163, 167, 168, 273, 341, 489, 501, 721], "permittivity_that_each_adds": null, "other_optical_frequencies_cm-1": [-106, 191, 277, 280, 315, 465, 543], "highest_polar_longitudinal_frequency_cm-1": 778}, "measured": ["Measured on Ba0.5Sr0.5TiO3 (alloy, Pm-3m): electronic permittivity 5.48 (298 K, square of refractive index, film deposited at 50% OMR, refractive index squared).", "Measured on Ba0.5Sr0.5TiO3 (alloy, Pm-3m): electronic permittivity 5.43 (298 K, square of refractive index, film deposited at 25% OMR, refractive index squared).", "Measured on Ba0.5Sr0.5TiO3 (alloy, Pm-3m): refractive index 2.45 (film, at 470 nm, 298 K).", "Measured on Ba0.5Sr0.5TiO3 (alloy, Pm-3m): refractive index 2.37 (film, at 600 nm, 298 K).", "Measured on Ba0.5Sr0.5TiO3 (alloy, Pm-3m): refractive index 1.97 (film, at 800 nm)."], "structure": {"cell": {"a": 3.951, "c": 7.899}, "sites": [["Ba", "1a", 0, 0, 0], ["Sr", "1b", 0, 0, 0.5], ["Ti", "2h", 0.5, 0.5, 0.2551], ["O", "1c", 0.5, 0.5, 0], ["O", "1d", 0.5, 0.5, 0.5], ["O", "4i", 0, 0.5, 0.2583]], "relaxed_in": "r²SCAN", "starting_structure": "a calculated one from the Alexandria database"}, "ground_state": {"method": "r²SCAN", "program": "our DFT code", "energy_above_hull_meV_per_atom": 5, "magnetic_order": "none"}, "repeats": [{"of": "the dielectric response", "report": ["Where the record gives no value, any figure that this repeat has for it isn't a value either.", "VASP calculated the response to a field from finite fields, and the vibrations at Γ from displacements in r²SCAN, for the crystal as our DFT code relaxed it.", "Electronic permittivity ε∞, with the ions held: 5.82 in the plane of a and b and 5.83 along c, with a mean of 5.82. Well below the gap and above the vibrations, the mean gives a refractive index of 2.413, and the birefringence is 0.003, with the higher index for a field along c.", "Born charges in e, as means over directions: Ba +2.73, Sr +2.53, Ti +7.13, O1 −3.26 (principal values −5.45, −2.17 and −2.17), O2 −3.27 (principal values −5.93, −1.94 and −1.94), O3 −3.25 (principal values −5.66, −2.04 and −2.04).", "The static permittivity is too unsure to count as a result. A vibration at Γ is imaginary, at 177i cm⁻¹, so in r²SCAN the crystal would distort, unless zero-point motion or heat holds it. The ions' response holds only at a minimum. Moving the atoms along the vibration at 177i cm⁻¹ would lower the space group to P4mm. From the electrons and the real vibrations alone, the static permittivity would be 7.98 in the plane of a and b and 8.05 along c, with a mean of 8.01.", "Optical vibrations at Γ, without the longitudinal shift, run from 177i to 716 cm⁻¹, and number 27. Other imaginary ones lie at 157i and 98i cm⁻¹. The lowest one's kinetic energy is 57% O and 42% Ti, and the highest one's 99% O. With the field that a long polar wave brings, the highest frequency in any direction is 771 cm⁻¹, and that vibration's kinetic energy is 88% O and 11% Ti.", "By site, the lowest vibration's kinetic energy is 42% Ti, 24% O3, 23% O1 and 10% O2.", "VASP's response to a field is on a fixed k-mesh, and unlike our DFT code's has no test of its own error. We set its finite fields up to 2.5 times as strong as those from which VASP warns of tunnelling.", "VASP gives no static permittivity. The ions' response is given only at a minimum."]}], "notes_on_the_results": {"notes": ["The static permittivity is too unsure to count as a result. A vibration at Γ is imaginary, at 165i cm⁻¹, so in r²SCAN the crystal would distort, unless zero-point motion or heat holds it. The ions' response holds only at a minimum. Moving the atoms along the vibration at 165i cm⁻¹ would lower the space group to P4mm. From the electrons and the real vibrations alone, the static permittivity would be 8.00 in the plane of a and b and 8.04 along c, with a mean of 8.02.", "The lowest optical vibration's kinetic energy is 57% O and 42% Ti, and the highest one's 99% O.", "By site, the lowest vibration's kinetic energy is 42% Ti, 25% O3 and 23% O1.", "The structure's symmetry forbids piezoelectricity."]}, "run_times": {"this_property": ["Our DFT code, r²SCAN DFPT Γ-point phonons, permittivity and Born charges with their ground state (10 atoms, 128 k-points, 128-point k-mesh for the density and further k-points of its own for the field's response): 18 s on 16 vCPUs (AMD EPYC)."]}}